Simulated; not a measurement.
{"property": "core-level binding energies and their shifts (XPS)", "surface": "bare NiSi(010), in the setting Pnma, whose b is the shortest axis", "species": "tBuNH2 (tert-butylamine), adsorbed whole. Its N is bonded to 1 Si of the surface.", "structure_from": "r²SCAN+rVV10 in our DFT code relaxed it, after a search with a learned potential. It's the lowest structure found in which the adsorbate stays whole, and its reactions, which may lead lower, weren't searched for. In that functional it lies at -1.83 eV from the clean slab and the free adsorbate.", "series": ["Core levels after adsorption of ammonia and the primary amines, RNH2, on bare NiSi(010), in the setting Pnma, whose b is the shortest axis, changing the group R", "Core levels after adsorption of tBuNH2 on bare silicides and aluminides, changing the compound"], "slab": "The slab was cut from the bulk crystal, with 5 atomic layers. The lowest 2 are held at the bulk's places. Here its cell has 40 Ni, 40 Si, 4 C, N and 11 H in all, on 1.13 nm², which makes 0.89 of the added species per nm². This five-layer slab takes a (1×2) distortion of up to 0.5 Å, which is calculated and not a measured one, and an adsorbate can change it. The clean face is metastable, as a rearranged form of a slab of 80 atoms lies about 0.1 eV lower in r²SCAN+rVV10.", "definition": "A binding energy is the energy that takes one electron out of that atom's core shell, with the other electrons relaxed and the nuclei held, as in the main line of an X-ray photoelectron spectrum (XPS). It counts from the Fermi level. For a shift from a gas, the clean face's work function is added. A shift is this line less the other, so that a positive one is a higher binding energy. Its initial-state part is the change in the depth of the shell's Kohn–Sham level without a hole, and its final-state part is the rest, which is negative where the hole is better screened. Satellites, multiplets and vibrations are left out.", "method": "Plane-wave PAW DFT in VASP 6.6.1, in r²SCAN, RPBE and PBEsol, all on that one structure, with a cutoff of 450 eV, real-space projectors, Gaussian smearing of 0.15 eV, a shifted 3×3 mesh, and the Coulomb kernel cut off across the vacuum. The PAW files are Ni, Si_GW, C, N_GW and H. Each energy is the difference of two self-consistent total energies, with and without the hole (ΔSCF). The hole is spherical and has no spin, and the rest of the core is frozen. The runs have no spin. The electron goes to the Fermi level. Our own classical correction, for a charge and its mirror image with the calculated dipole, takes out the repulsion of the hole's periodic images. Charges are Bader's, from critic2, and count the hole's own. They're only a rough guide to a shift, since a hole makes its atom's basin swell, and the border between two atoms of one element moves easily. So a species' gain of Bader electrons overstates what the hole draws from the slab, most of all where its atom is bonded to the surface. A bond here is a distance within about 0.4 Å of the sum of two covalent radii.", "scale": "The calculation gives only differences, so each functional is made to match one measured line of each element, which no shift depends on: N 1s at 405.52 eV in NH3 gas (as given by Jana and Herbert, 2023); C 1s at 290.84 eV in CH4 gas (as given by Wang and Chong, 2025); Si 2p3/2 at 107.1 eV in SiH4 gas (our estimate from the 107.3 eV that Ozaki et al., 2016 give for Si 2p, which we take for the doublet's centre); Ni 2p3/2 at 852.8 eV from the Fermi level in NiAl (as given by Hsu et al., 1988).", "known_errors": "Our lab check was on faces of metals, clean and with atoms or small molecules. r²SCAN missed 19 measured shifts of the substrate's own top atoms by 0.07 eV on average, or 20% of their mean size (RPBE by 0.06 eV and PBEsol by 0.06 eV), and by 0.1 at most, and had the right sign in 15 of the 15 of 0.2 eV or more. It missed 34 binding energies by 0.20 eV on average, or 0.05% (RPBE by 0.26 eV and PBEsol by 0.27 eV), and by 0.7 at most. In a change of those from one species or surface to another it missed by 0.29 eV, or 23% of the changes' mean size. That met our own marks. It had no case like this one, with such a species on this sort of substrate, so these values' errors may be larger. The scale of Ni is set in a metallic crystal, and carries over to other materials less well. On such scales r²SCAN's binding energies of gases were off from measurements by -0.1 to +0.1 eV for Sn, -1.2 to -0.3 eV for Ti, -1.1 to -0.3 eV for Cr, +0.3 to +0.4 eV for Fe and +0.2 to +0.9 eV for Co (at most 0.3%), and no other element was tested. A distance between such a line and another element's has that error too, and shifts between like compounds should be surer. On the molecules by which we chose the PAW files, r²SCAN's shifts differed on average from those of all-electron PySCF, whose whole core relaxes, by 0.04 eV for N (1%; 8 molecules; 0.02 eV in the final-state part alone), 0.05 eV for C (1%; 10 molecules; 0.03 eV in the final-state part alone), 0.18 eV for Si (7%; 6 molecules; 0.11 eV in the final-state part alone) and 0.08 eV for Ni (8%; 3 molecules; 0.23 eV in the final-state part alone). In tests on Al, Cu or Ru, a line moved by 0.02 eV on average and 0.07 at most with the holes twice as far apart, at the same coverage (6 holes, in PBEsol); by 0.01 eV on average and 0.02 at most with a finer k-mesh (6 holes, in PBEsol); by 0.04 eV on average and 0.14 at most with a cutoff of 600 eV and exact projectors (6 holes, in r²SCAN). At the top of a tall species the holes' distance moved one by 0.11 eV. No thicker slab of a metal was tested. No shift of a surface species from a free molecule was checked against measurements, and such a one also has the error of the face's vacuum level. The lines are for this coverage, and include the field of the species in the other cells. In three PBEsol tests outside metals, a quarter of the coverage moved a line by 0.14 to 0.37 eV, or 14 to 27% of the species' change to the vacuum level. A line also depends on its structure: bonds 0.02 Å shorter moved one molecule's Hf 4f by 0.22 eV.", "substrate": {"about": "Its own lines are of a hole in a supercell of 96 atoms of the bulk crystal, at the slab's calculated lattice. The scales' crystals have lattices of their own, so even a pure metal's line can differ a little from the one that sets its scale.", "binding_energy_eV": {"Ni 2p3/2": {"r²SCAN": 853.74, "RPBE": 853.68, "PBEsol": 853.66}, "Si 2p3/2": {"r²SCAN": 99.57, "RPBE": 99.68, "PBEsol": 99.77}}, "clean_face's_work_function_eV": {"r²SCAN": 4.72, "RPBE": 4.54, "PBEsol": 4.73}, "work_function_with_the_species_in_r²SCAN_eV": 3.58}, "lines": [{"line": "N 1s", "atom": "N1", "which_is": "N in tBuNH2, bonded to 2 H and C, and to Si of the surface", "atoms_like_it_with_itself": 1, "bond_lengths_ang": {"H": [1.03, 1.03], "C": [1.52], "surface Si": [1.93]}, "height_over_the_clean_face's_outermost_heavy_atom_ang": 1.7, "binding_energy_eV": {"r²SCAN": 400.61, "RPBE": 400.59, "PBEsol": 400.56}, "shifts": [{"from": "free tBuNH2's N bonded to 2 H and C", "eV": {"r²SCAN": 0.8, "RPBE": 0.64, "PBEsol": 0.72}, "initial-state_part_in_r²SCAN_eV": 3.79, "final-state_part_in_r²SCAN_eV": -2.99}], "in_r²SCAN": {"bader_charge_without_and_with_the_hole_e": [-1.39, -1.42], "species'_gain_of_bader_electrons_with_the_hole": 0.42, "correction_for_the_hole's_images_already_included_eV": -0.02}}, {"line": "C 1s", "atom": "C2", "which_is": "C in tBuNH2, bonded to N and 3 C", "atoms_like_it_with_itself": 1, "bond_lengths_ang": {"N": [1.52], "C": [1.52, 1.52, 1.53]}, "height_over_the_clean_face's_outermost_heavy_atom_ang": 3.0, "doubt": "With a hole in every cell the work function is under 2 eV, so the species probably draws too many electrons. In one such test, putting the holes twice as far apart cut those by 30%, and the line by 0.11 eV.", "binding_energy_eV": {"r²SCAN": 287.03, "RPBE": 287.01, "PBEsol": 287.03}, "shifts": [{"from": "free tBuNH2's C bonded to N and 3 C", "eV": {"r²SCAN": 0.27, "RPBE": 0.12, "PBEsol": 0.16}, "initial-state_part_in_r²SCAN_eV": 2.22, "final-state_part_in_r²SCAN_eV": -1.95}], "in_r²SCAN": {"bader_charge_without_and_with_the_hole_e": [0.31, -0.73], "species'_gain_of_bader_electrons_with_the_hole": 0.37, "correction_for_the_hole's_images_already_included_eV": -0.11}}, {"line": "C 1s", "atom": "C3", "which_is": "C in tBuNH2, bonded to 3 H and C", "atoms_like_it_with_itself": 3, "bond_lengths_ang": {"H": [1.09, 1.09, 1.1], "C": [1.52]}, "height_over_the_clean_face's_outermost_heavy_atom_ang": 2.9, "binding_energy_eV": {"r²SCAN": 285.12, "RPBE": 285.13, "PBEsol": 285.05}, "shifts": [{"from": "free tBuNH2's C bonded to 3 H and C", "eV": {"r²SCAN": -0.51, "RPBE": -0.66, "PBEsol": -0.61}, "initial-state_part_in_r²SCAN_eV": 1.69, "final-state_part_in_r²SCAN_eV": -2.2}], "in_r²SCAN": {"bader_charge_without_and_with_the_hole_e": [0.03, -1.11], "species'_gain_of_bader_electrons_with_the_hole": 0.34, "range_of_the_like_atoms'_initial-state_shifts_from_this_one_eV": [-0.11, 0.13], "correction_for_the_hole's_images_already_included_eV": -0.08}}, {"line": "Si 2p3/2", "atom": "Si4", "which_is": "surface Si bonded to 4 Ni and Si, and to N of the species", "atoms_like_it_with_itself": 1, "bond_lengths_ang": {"Ni": [2.24, 2.33, 2.36, 2.4], "Si": [2.45], "species N": [1.93]}, "height_over_the_clean_face's_outermost_heavy_atom_ang": 0.0, "binding_energy_eV": {"r²SCAN": 99.85, "RPBE": 99.91, "PBEsol": 100.01}, "shifts": [{"from": "the substrate's own line", "eV": {"r²SCAN": 0.28, "RPBE": 0.23, "PBEsol": 0.24}, "initial-state_part_in_r²SCAN_eV": 0.17, "final-state_part_in_r²SCAN_eV": 0.11}], "in_r²SCAN": {"bader_charge_without_and_with_the_hole_e": [0.76, 0.02], "correction_for_the_hole's_images_already_included_eV": 0.0}}], "agreement_of_the_functionals": {"shifts_whose_sign_they_agree_on": 4, "shifts_whose_sign_they_disagree_on": 0, "their_mean_span": "0.13 eV, or 28% of the shifts' mean size"}, "clean_face's_top_atoms'_binding_energies_in_r²SCAN_eV": ["Si bonded to 4 Ni and Si, 0.0 Å deep: 98.99", "Si bonded to 5 Ni, 0.0 Å deep: 99.49", "Si bonded to 6 Ni and Si, 1.7 Å deep: 99.35"], "structure": {"about": "In Å, with z along the outward normal. The atoms with lines are numbered, and the rest of the species and the slab's nearest atoms follow.", "cell_ang": [[10.179, 0.0, 0.0], [0.0, 11.095, 0.0], [0.0, 0.0, 22.0]], "atoms": ["N1 0.00 0.00 0.00", "C2 -0.42 0.66 1.30", "C3 -1.88 1.07 1.20", "Si4 -0.32 0.82 -1.72", "C 0.48 1.86 1.53", "C -0.23 -0.39 2.40", "H -2.02 1.87 0.46", "H -2.52 0.23 0.91", "H -2.22 1.45 2.16", "H 0.23 2.33 2.48", "H 1.54 1.57 1.57", "H 0.37 2.60 0.74", "H -0.87 -1.26 2.22", "H -0.50 0.03 3.36", "H 0.81 -0.73 2.44", "H 1.00 -0.22 0.04", "H -0.46 -0.91 -0.08", "Ni -2.02 2.28 -1.75", "Ni -1.90 -0.23 -3.09", "Ni 0.56 3.00 -1.86", "Ni 0.65 -0.84 -3.16", "Si 1.59 1.37 -3.15", "Si 2.26 -1.90 -1.69", "Si -2.85 -1.86 -1.65", "Si -1.02 3.28 -3.43", "Ni 0.54 -3.30 -1.76", "Si -0.28 0.30 -4.94", "Si -0.98 -2.45 -3.18", "Si -2.72 4.52 -1.74", "Si -3.52 1.40 -3.19", "Ni -4.50 3.01 -1.82"]}, "run_times": ["the ground state of a slab in VASP, in PBEsol and then RPBE and then r²SCAN (96 atoms): 2,134 s on 16 vCPUs (AMD EPYC).", "a core hole of a slab in VASP, in PBEsol and then RPBE and then r²SCAN, 4 runs (96 atoms): 1,745 to 2,450 s each on 16 vCPUs (AMD EPYC, Intel Xeon)."]}